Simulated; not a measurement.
{"formula": "TiO2", "space_group": "I4_1/amd", "property": "point defect", "of": {"defect": "O vacancy"}, "method": {"name": "r²SCAN supercell at one k-point, searched from several starting structures in PBEsol, corrected for its size, and set against HSE06's band edges, with the energies of the states that are stable or nearly so from a larger supercell of 144 atoms", "program": "VASP 6.6.1, with our DFT code for the band edges and the permittivity, and pydefect 0.10.1 for the correction", "known_error": "Seven anion vacancies' levels were 0.6 eV from measured ones on average; formation energies were 0.5 eV off for Schottky and Frenkel pairs, nearly all in halides, and a like calculation of neutral oxygen vacancies was 0.8 eV off; those tests had no larger supercell."}, "notes": ["Charges from +2 to 0 were calculated, in a supercell of 72 atoms whose images lie 9.6 Å apart. There, at one mean-value k-point, away from Γ, VASP relaxed six defect structures with PBEsol, and then, with r²SCAN, the best at each charge that the defect held. A relaxation stops, often at its first step in the second functional, once it is predicted to gain under 4 meV more in the first or 8 meV in the second, and that gain is counted. One that runs out of steps may have up to 50 meV left. The size correction (after Kumagai and Oba) uses a static permittivity of 27 to 57 by axis.", "The remaining notes are on the crystal's structure and ground state.", "The gap in r²SCAN is typically 20 to 30% too narrow, by our tests."], "caution": "Some of these results are doubtful; see the notes after them.", "values": {"host_band_gap_eV": 3.64, "stable_charges": [2, 0], "further_charges_may_be_stable": true, "transition_levels": [{"charges": "+2/0", "above_valence_band_eV": 3.58, "below_conduction_band_eV": 0.06}], "formation_energy_with_fermi_level_at_valence_band_top_eV": {"+2": -5.81, "0": 1.34}, "formation_energy_with_fermi_level_in_mid_gap_eV": -2.17, "growth_for_these_energies": {"favours_the_defect": "most", "chemical_potentials_from_elements_at_0_K_eV": {"O": -4.0}, "in_equilibrium_with": ["solid Ti₅O₉"]}, "opposite_growth": {"chemical_potentials_from_elements_at_0_K_eV": {"O": -1.1}, "in_equilibrium_with": ["O₂ gas at 1000 K and 1 bar"], "adds_to_formation_energy_eV": 2.9}}, "structure": {"origin_choice": 2, "cell": {"a": 3.778, "c": 9.583}, "sites": [["Ti", "4a", 0, 0.75, 0.125], ["O", "8e", 0, 0.25, 0.0823]], "relaxed_in": "r²SCAN", "starting_structure": "a measured one from the Crystallography Open Database"}, "ground_state": {"method": "r²SCAN", "program": "our DFT code", "energy_above_hull_meV_per_atom": 0, "magnetic_order": "none"}, "notes_on_the_results": {"notes": ["Aligned by the mean electrostatic potential, HSE06's valence-band top lies 0.63 eV below r²SCAN's, and its conduction-band bottom 0.49 eV above r²SCAN's, whose gap is 2.51 eV with the supercell's settings. Unless it is said below, a deep level stays put while those edges move, so its depth changes by that edge's shift.", "With r²SCAN, VASP also relaxed the states that are stable or nearly so in a larger supercell, of 144 atoms whose images lie 12.2 Å apart, and corrected them likewise. That changed their energies by +0.14 eV at +2 and −0.04 eV at 0. The results include those changes, while the structures and any other state's energy are the first cell's. Counting from the valence-band top, the first cell alone gave (+2/+1) shallow, about 0.017 eV from the conduction-band bottom by a hydrogen-like model; (+1/0) shallow, under 0.01 eV from the conduction-band bottom by a hydrogen-like model. A still larger cell might move the formation energy by up to as much again, either way.", "The level (+2/0) takes more than one electron at once, but there the charge +1 lies 0.05 eV higher by a hydrogen-like estimate, so near that a negative U isn't shown.", "At a charge of +2, its 3 nearest Ti (at first 1.93 to 1.99 Å away) move about 0.25 Å outwards. At a charge of 0, its 3 nearest Ti (at first 1.93 to 1.99 Å away) move about 0.05 Å outwards.", "No run was made at a negative charge, since the search stops where PBEsol shows no level of the defect's own for more electrons, so such a state isn't ruled out.", "O₂ is taken as no richer than at 1000 K and 1 bar, and all else is at 0 K. With the Fermi level less than 2.90 eV above the valence-band top its energy is below zero, so it would form until it had pushed the Fermi level back.", "The level (+2/0) lies inside r²SCAN's own conduction band, and would leave the gap if it moved with that edge to HSE06's. In such a compound of Ti, HSE06's gap may be too wide as well as too narrow, and the levels' depths err with it. The edges' error also passes into the formation energies of charged states, and of those with a shallow or localised carrier."]}, "run_times": {"this_property": ["Our DFT code, r²SCAN single point (6 atoms, 147 k-points): 3 s on 4 vCPUs (AMD EPYC).", "Our DFT code, HSE06 single point with band energies (6 atoms, 147 k-points, bands at 5 k-points): 23 s on 16 vCPUs (AMD EPYC).", "Our DFT code, r²SCAN single point with band energies (6 atoms, 243 k-points, bands at 4 k-points): 7 s on 4 vCPUs (AMD EPYC).", "Our DFT code, r²SCAN DFPT Γ-point phonons, permittivity and Born charges with their ground state (6 atoms, 200 k-points, further k-points of its own for the field's response): 23 s on 4 vCPUs (Intel Xeon).", "pydefect, finite-size charge corrections, 7 runs: 2 to 3 s each on 4 vCPUs (AMD EPYC), summing to 16 s.", "Its runs, timed or not, include those on the perfect crystal, and any on an element, but not those behind its hull of competing phases."]}}